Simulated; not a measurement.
{"formula": "Hf3Rh2PdAl3", "space_group": "P-62m", "property": "relaxed structure and formation energy", "method": {"name": "r²SCAN", "program": "dft", "known_error": "On alloys and other crystals with few anions or none in our tests, it missed measured formation enthalpies by 0.05 eV per atom and volumes by 1.5% on average. Its competing phases and elements may have used any of our builds. Put on one zero, their energies agreed within 0.13 meV per atom in nine of ten, but about one magnetic run in fifty ended in another state."}, "notes": ["A learned potential took the relaxation's first steps, and DFT finished it. No distortion of lower symmetry was looked for, except any that an order of spins or orbitals brings, so the crystal may be unstable against one.", "The values with spin–orbit coupling rest on a further run, with no atom moved. All the others leave it out.", "The hull is built from a list of measured and predicted phases of these elements, in the same method. Most of those were relaxed by a learned potential and then loosely by DFT, which in a few left the potential's cell as it was.", "In our tests the cohesive energies of 22 transition metals missed by 0.4 eV per atom on average, and a compound carries its elements' errors in proportion.", "The states at the Fermi level are averaged over about 0.1 eV.", "The formation energy is relative to hcp Hf, fcc Rh, fcc Pd (ferromagnetic in r²SCAN, unlike the real metal; the moments lower that metal by about 10 meV per Pd atom) and fcc Al.", "Our list of phases has no other structure of this formula, so none was compared."], "values": {"formation_energy_eV_per_atom": -0.875, "energy_above_hull_meV_per_atom": 0, "cohesive_energy_eV_per_atom": 5.86, "band_gap_eV": 0.0, "states_at_fermi_level_per_eV_per_atom": 0.47, "unenhanced_sommerfeld_coefficient_mJ_per_K2_per_mol_of_atoms": 1.11, "density_g_per_cm3": 10.1, "volume_Å3_per_atom": 16.96, "magnetic_order": "none", "formation_energy_with_spin_orbit_eV_per_atom": -0.877, "band_gap_with_spin_orbit_eV": 0.0, "states_at_fermi_level_with_spin_orbit_per_eV_per_atom": 0.45, "dimensions_of_bonding": 3, "is_polar": false, "nearest_neighbours_Å": {"Pd–Al": 2.54, "Rh–Al": 2.7, "Hf–Rh": 2.77}, "neighbours": {"Hf": "4 Rh at 2.77 Å, 6 Al (2 at 2.93 and 4 at 3.08 Å), 1 Pd at 2.93 Å and 2 Hf at 3.38 Å", "Rh": "3 Al at 2.70 Å and 6 Hf at 2.77 Å", "Pd": "6 Al at 2.54 Å and 3 Hf at 2.93 Å", "Al": "2 Pd at 2.54 Å, 2 Rh at 2.70 Å and 6 Hf (2 at 2.93 and 4 at 3.08 Å)"}, "shortest_distances_of_other_pairs_Å": {"Al–Al": 3.28, "Rh–Rh": 3.38, "Pd–Pd": 3.38}, "lowest_mixture_of_other_formulas": [{"formula": "HfRhAl", "space_group": "Pnma", "share_of_atoms": 0.667, "formation_energy_eV_per_atom": -0.913, "structure_is_from": "our own calculations"}, {"formula": "HfPdAl", "space_group": "P-62c", "share_of_atoms": 0.333, "formation_energy_eV_per_atom": -0.77, "structure_is_by_analogy": true}], "energy_above_that_mixture_meV_per_atom": -10}, "structure": {"cell": {"a": 7.22, "c": 3.381}, "sites": [["Hf", "3f", 0.4059, 0, 0], ["Rh", "2d", "1/3", "2/3", 0.5], ["Pd", "1a", 0, 0, 0], ["Al", "3g", 0.7375, 0, 0.5]], "relaxed_in": "r²SCAN", "before_relaxation": {"source": "a calculated one from the Open Quantum Materials Database", "space_group": "P-62m", "cell": {"a": 7.227, "c": 3.413}, "sites": [["Hf", "3f", 0.4044, 0, 0], ["Rh", "2d", "1/3", "2/3", 0.5], ["Pd", "1a", 0, 0, 0], ["Al", "3g", 0.7355, 0, 0.5]]}}, "notes_on_the_results": {"notes": ["The relaxed crystal is itself among the listed phases, one from OQMD.", "No lower state came from starting with parallel or opposed spins."]}, "run_times": {"relaxation_and_ground_state": ["The learned potential PET-MAD, first guess at the structure, which DFT may not use (9 atoms): 12 s on 4 vCPUs (Intel Xeon).", "r²SCAN single point, 11 runs: from 12 s (9 atoms, 275 k-points, light settings) to 50 s (18 atoms, 150 k-points, spin-polarised, light settings) on 4 vCPUs (Intel Xeon), summing to 4.6 min.", "r²SCAN single point (18 atoms, 198 k-points, spin-polarised, light settings): 68 s on 16 vCPUs (Intel Xeon).", "r²SCAN relaxation (9 atoms, 275 k-points, 7 steps): 39 s on 4 vCPUs (Intel Xeon).", "r²SCAN relaxation (9 atoms, 735 k-points, 8 steps): 27 s on 16 vCPUs (Intel Xeon).", "r²SCAN single point with band energies (9 atoms, 432 k-points, bands at 140 k-points): 13 s on 16 vCPUs (Intel Xeon).", "r²SCAN single point with density of states (9 atoms, 144 k-points, 1,152-point k-mesh for the density of states): 20 s on 4 vCPUs (Intel Xeon).", "r²SCAN+SOC single point with density of states (9 atoms, 144 k-points, 1,152-point k-mesh for the density of states): 31 s on 16 vCPUs (Intel Xeon).", "Together these used 60 vCPU-minutes."]}}